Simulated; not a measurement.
{"formula": "HgV2O6", "space_group": "Pbca", "property": "orbital make-up of the electronic states", "method": {"name": "r²SCAN, with Löwdin's projections of the states", "program": "our DFT code", "known_error": "In our tests on 61 crystals, our DFT code and VASP agreed within 0.05 eV on a centre and 1 point on a share nine times in ten, but another choice of orbitals often changes a share by 10 to 60% of itself, and typically moves a centre by 0.1 eV, or by 0.3 for an early metal's d and 0.7 for a metal's p."}, "notes": ["Our DFT code projects the states on free atoms' orbitals, made orthogonal by Löwdin's method, and our own script averages over energy, so counts and shares are approximate.", "A shell's centre is the mean energy of the middle 80% of its filled states, over all its element's atoms, and its marks are the means around their 10% and 90% points. Its count includes its share of the bonds, so a formally empty shell has one too.", "What a shell has below the lowest energy that is counted, as in the 2s bands of N, O and F, is left out, so its count can be short.", "Energies are from the valence-band top, and states are counted down to −12 eV, or −17 for Hg 5d. A shell may have gaps between its marks, so its centre is a mean and needn't be a level. Weight in a distant band can pull a mark far out, and the centre too.", "The shares of the highest filled and the lowest empty state are means over any states that are degenerate with them. Those within 0.3 eV can differ, since a flatter band nearby can outweigh that state.", "The rest of the states lies in shells that aren't named, such as most elements' outer s, or in no orbital, as between the atoms. Most metals' empty p shells aren't projected on, so their neighbours' counts and shares take in part of that weight.", "These states are calculated without spin–orbit coupling, which would split Hg 5d.", "The remaining notes are on the crystal's structure and ground state.", "In our tests on thirteen oxides of pentavalent V, the gap in r²SCAN was from 13% narrower than the measured one to 30% wider, and more often wider."], "structure": {"cell": {"a": 4.897, "b": 14.412, "c": 5.986}, "sites": [["Hg", "4a", 0, 0, 0], ["V", "8c", 0.0373, 0.1705, 0.4398], ["O", "8c", 0.0612, 0.5967, 0.8768], ["O", "8c", 0.1625, 0.6089, 0.3226], ["O", "8c", 0.2279, 0.2477, 0.0975]], "relaxed_in": "r²SCAN", "starting_structure": "a measured one from the Crystallography Open Database"}, "values": {"filled_shells": {"Hg 5d": {"electrons_per_atom": 9.7, "centre_eV": -4.84, "lower_mark_eV": -6.1, "upper_mark_eV": -2.4}, "V 3d": {"electrons_per_atom": 2.9, "centre_eV": -3.4, "lower_mark_eV": -5.1, "upper_mark_eV": -1.5}, "O 2p": {"electrons_per_atom": 4.8, "centre_eV": -2.58, "lower_mark_eV": -5.0, "upper_mark_eV": -0.6}}, "shares_within_0.3_eV_of_the_valence_band_top_percent": {"O 2p": 83, "Hg 5d": 9, "V 3d": 3, "the rest": 5}, "shares_within_0.3_eV_of_the_conduction_band_bottom_percent": {"V 3d": 75, "O 2p": 18, "the rest": 7}, "shares_of_the_highest_filled_state_percent": {"O 2p": 90, "Hg 5d": 7, "V 3d": 1, "the rest": 2}, "shares_of_the_lowest_empty_state_percent": {"V 3d": 78, "O 2p": 16, "the rest": 6}}, "ground_state": {"method": "r²SCAN", "program": "our DFT code", "energy_above_hull_meV_per_atom": 0, "magnetic_order": "none"}, "run_times": {"this_property": ["Our DFT code, r²SCAN single point with density of states (36 atoms, 75 k-points, 480-point k-mesh for the density of states): 66 s on 16 vCPUs (AMD EPYC)."]}}